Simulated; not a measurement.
{"series": "the dangling bonds of one stack, in a stack of SiO₂ on strained Si₀.₇₅Ge₀.₂₅(110)", "what_changes": "its site", "about": "These values are gathered from the members' own records, and the series may have further members that aren't given here. A pair of members is compared in the methods that have both. The methods disagree on it if two put it in opposite orders, each by more than any stated margin, and it's otherwise too close to tell if one is within that margin. Signs are counted likewise. A percentage is null where the mean size is within the margin. Agreement between methods doesn't show that they're right.", "quantities": [{"quantity": "the level 0/−1, in eV over the valence edge of Si₀.₇₅Ge₀.₂₅", "methods_and_checks": ["Plane-wave PAW DFT, with waves that fade out about a cutoff of 510 eV and end at 561, the one k-point (¼, ¼, ¼) and 0.01 eV of Gaussian smearing. The meta-GGA r²SCAN and the screened hybrid HSE06 each relaxed all the atoms, at a fixed lattice. Each cell is a periodic stack of 200 to 350 atoms or so, and a charge's images are corrected for in a model of layered dielectrics. Each charge has the lowest form that a search found near that site with the charge kept at the defect. Where a level lies outside the stack's gap, one of its charges is only metastable, and may lie several eV over a form that gives its carrier to the bands. A layer's band edges are calculated apart, in the same functional on a k-mesh, and lined up by the potential at its inner atoms. They are the bulk material's, and lack a thin layer's confinement, though a monolayer's are those of the lone sheet. A crystal's have r²SCAN's shift from spin–orbit coupling, which nothing else has, and a glass's lie in the tails of its bands. Against 10 measured levels of dangling bonds at Si and SiC under SiO₂, HSE06 was 0.58 eV off on average (28% of the gap). That failed our check, as it did no better between like cases than predicting no change. On Si its +1/0 levels were on average 0.31 eV too low (28%), and its 0/−1 levels 0.13 eV too high (12%). On SiC those of a C adatom over a second-layer C, which may not be the measured centre, were 2.01 eV too high (62%). Against 46 measured levels of main-group defects in bulk crystals, placed in the middle of such stacks' channels, HSE06 gave a value for 43, and was 0.13 eV off on average (7% of the gap). That missed our marks, but beat predicting no change between like cases. Against 24 measured levels of transition metals placed likewise, HSE06 was 0.18 eV off on average (13% of the gap). That passed our check. Against 9 measured levels in insulators, which are less surely assigned, HSE06 gave a value for 7, and was 0.54 eV off on average (8% of the insulator's calculated gap), mostly too low. That missed our marks, but beat predicting no change between like cases. Against 36 measured valence offsets at insulators, HSE06 was 0.73 eV off on average (36% of their size), mostly too low. That missed our marks, but beat predicting no change between like cases. HSE06's isotropic hyperfine couplings were a median of 22% from 9 measured ones. That missed our marks, but beat predicting no change between like cases."], "members": [{"member": "a dangling bond on O, backed by one Si, 5.8 Å into the amorphous SiO₂ from interface 1, strained Si₀.₇₅Ge₀.₂₅(110) under SiO₂ (at H129)", "HSE06": -0.7, "HISS": -0.45, "TASK": -0.58}, {"member": "a dangling bond on Si, backed by three O, 4.3 Å into the amorphous SiO₂ from interface 2, strained Si₀.₇₅Ge₀.₂₅(110) under SiO₂ (at H127)", "note": "In r²SCAN the search found a lower electronic state for charge −1, whose energy is given without a relaxation of its own.", "HSE06": 1.73, "HISS": 2.1, "TASK": 1.83, "r²SCAN": 1.35}, {"member": "a dangling bond on Si, backed by three Si (a centre of the Pb family), 0.8 Å into the Si₀.₇₅Ge₀.₂₅ from interface 2, strained Si₀.₇₅Ge₀.₂₅(110) under SiO₂ (at H124)", "HSE06": 0.85, "HISS": 1.17, "TASK": 0.77, "r²SCAN": 0.62}, {"member": "a dangling bond on Si, backed by three Si (a centre of the Pb family), 1.0 Å into the Si₀.₇₅Ge₀.₂₅ from interface 1, strained Si₀.₇₅Ge₀.₂₅(110) under SiO₂ (at H121)", "HSE06": 0.64, "HISS": 0.97, "TASK": 0.39, "r²SCAN": 0.41}, {"member": "a dangling bond on Si, backed by two O and one Si, 1.4 Å into the amorphous SiO₂ from interface 1, strained Si₀.₇₅Ge₀.₂₅(110) under SiO₂ (at H123)", "HSE06": 1.23, "HISS": 1.6, "TASK": 1.16, "r²SCAN": 0.96}, {"member": "a dangling bond on Si, backed by two Si and one Ge, 0.9 Å into the Si₀.₇₅Ge₀.₂₅ from interface 2, strained Si₀.₇₅Ge₀.₂₅(110) under SiO₂ (at H125)", "HSE06": 0.89, "HISS": 1.21, "TASK": 0.78, "r²SCAN": 0.67}], "agreement": {"margin": 0.05, "HISS against HSE06": {"on_each_member's_sign": {"agree": 6, "disagree": 0}, "on_each_pair's_order": {"agree": 14, "disagree": 0, "too_close_to_tell": 1}, "mean_difference": 0.327, "mean_absolute_difference_as_percent_of_the_mean_size": 32.5, "mean_absolute_difference_in_changes_between_members_as_percent_of_their_mean_size": 5.4}, "TASK against HSE06": {"on_each_member's_sign": {"agree": 6, "disagree": 0}, "on_each_pair's_order": {"agree": 14, "disagree": 0, "too_close_to_tell": 1}, "mean_difference": -0.0483, "mean_absolute_difference_as_percent_of_the_mean_size": 12.1, "mean_absolute_difference_in_changes_between_members_as_percent_of_their_mean_size": 17.8}, "r²SCAN against HSE06": {"on_each_member's_sign": {"agree": 5, "disagree": 0}, "on_each_pair's_order": {"agree": 9, "disagree": 0, "too_close_to_tell": 1}, "mean_difference": -0.266, "mean_absolute_difference_as_percent_of_the_mean_size": 24.9, "mean_absolute_difference_in_changes_between_members_as_percent_of_their_mean_size": 14.1}}}, {"quantity": "the formation energy of charge 0, in eV, from the site with its H, with atoms exchanged with their elements", "methods_and_checks": ["Plane-wave PAW DFT, with waves that fade out about a cutoff of 510 eV and end at 561, the one k-point (¼, ¼, ¼) and 0.01 eV of Gaussian smearing. The meta-GGA r²SCAN and the screened hybrid HSE06 each relaxed all the atoms, at a fixed lattice. Each cell is a periodic stack of 200 to 350 atoms or so, and a charge's images are corrected for in a model of layered dielectrics. Each charge has the lowest form that a search found near that site with the charge kept at the defect. Where a level lies outside the stack's gap, one of its charges is only metastable, and may lie several eV over a form that gives its carrier to the bands. A layer's band edges are calculated apart, in the same functional on a k-mesh, and lined up by the potential at its inner atoms. They are the bulk material's, and lack a thin layer's confinement, though a monolayer's are those of the lone sheet. A crystal's have r²SCAN's shift from spin–orbit coupling, which nothing else has, and a glass's lie in the tails of its bands. Against 10 measured levels of dangling bonds at Si and SiC under SiO₂, HSE06 was 0.58 eV off on average (28% of the gap). That failed our check, as it did no better between like cases than predicting no change. On Si its +1/0 levels were on average 0.31 eV too low (28%), and its 0/−1 levels 0.13 eV too high (12%). On SiC those of a C adatom over a second-layer C, which may not be the measured centre, were 2.01 eV too high (62%). Against 46 measured levels of main-group defects in bulk crystals, placed in the middle of such stacks' channels, HSE06 gave a value for 43, and was 0.13 eV off on average (7% of the gap). That missed our marks, but beat predicting no change between like cases. Against 24 measured levels of transition metals placed likewise, HSE06 was 0.18 eV off on average (13% of the gap). That passed our check. Against 9 measured levels in insulators, which are less surely assigned, HSE06 gave a value for 7, and was 0.54 eV off on average (8% of the insulator's calculated gap), mostly too low. That missed our marks, but beat predicting no change between like cases. Against 36 measured valence offsets at insulators, HSE06 was 0.73 eV off on average (36% of their size), mostly too low. That missed our marks, but beat predicting no change between like cases. HSE06's isotropic hyperfine couplings were a median of 22% from 9 measured ones. That missed our marks, but beat predicting no change between like cases."], "members": [{"member": "a dangling bond on O, backed by one Si, 5.8 Å into the amorphous SiO₂ from interface 1, strained Si₀.₇₅Ge₀.₂₅(110) under SiO₂ (at H129)", "HSE06": 3.21, "HISS": 3.24}, {"member": "a dangling bond on Si, backed by three O, 4.3 Å into the amorphous SiO₂ from interface 2, strained Si₀.₇₅Ge₀.₂₅(110) under SiO₂ (at H127)", "note": "In r²SCAN the search found a lower electronic state for charge −1, whose energy is given without a relaxation of its own.", "HSE06": 1.98, "HISS": 2.06, "r²SCAN": 1.92}, {"member": "a dangling bond on Si, backed by three Si (a centre of the Pb family), 0.8 Å into the Si₀.₇₅Ge₀.₂₅ from interface 2, strained Si₀.₇₅Ge₀.₂₅(110) under SiO₂ (at H124)", "HSE06": 1.08, "HISS": 1.16, "r²SCAN": 1.03}, {"member": "a dangling bond on Si, backed by three Si (a centre of the Pb family), 1.0 Å into the Si₀.₇₅Ge₀.₂₅ from interface 1, strained Si₀.₇₅Ge₀.₂₅(110) under SiO₂ (at H121)", "HSE06": 1.17, "HISS": 1.23, "r²SCAN": 1.11}, {"member": "a dangling bond on Si, backed by two O and one Si, 1.4 Å into the amorphous SiO₂ from interface 1, strained Si₀.₇₅Ge₀.₂₅(110) under SiO₂ (at H123)", "HSE06": 1.53, "HISS": 1.62, "r²SCAN": 1.48}, {"member": "a dangling bond on Si, backed by two Si and one Ge, 0.9 Å into the Si₀.₇₅Ge₀.₂₅ from interface 2, strained Si₀.₇₅Ge₀.₂₅(110) under SiO₂ (at H125)", "HSE06": 1.05, "HISS": 1.12, "r²SCAN": 1.0}], "agreement": {"margin": 0.05, "all methods": {"on_each_member's_sign": {"agree": 6, "disagree": 0}, "on_each_pair's_order": {"agree": 14, "disagree": 0, "too_close_to_tell": 1}}, "HISS against HSE06": {"on_each_member's_sign": {"agree": 6, "disagree": 0}, "on_each_pair's_order": {"agree": 14, "disagree": 0, "too_close_to_tell": 1}, "mean_difference": 0.0683, "mean_absolute_difference_as_percent_of_the_mean_size": 4.1, "mean_absolute_difference_in_changes_between_members_as_percent_of_their_mean_size": 2.7}, "r²SCAN against HSE06": {"on_each_member's_sign": {"agree": 5, "disagree": 0}, "on_each_pair's_order": {"agree": 9, "disagree": 0, "too_close_to_tell": 1}, "mean_difference": -0.054, "mean_absolute_difference_as_percent_of_the_mean_size": 4.0, "mean_absolute_difference_in_changes_between_members_as_percent_of_their_mean_size": 1.3}}}, {"quantity": "the formation energy of charge −1, in eV, from the site with its H, with atoms exchanged with their elements and the Fermi level at the valence edge of Si₀.₇₅Ge₀.₂₅", "methods_and_checks": ["Plane-wave PAW DFT, with waves that fade out about a cutoff of 510 eV and end at 561, the one k-point (¼, ¼, ¼) and 0.01 eV of Gaussian smearing. The meta-GGA r²SCAN and the screened hybrid HSE06 each relaxed all the atoms, at a fixed lattice. Each cell is a periodic stack of 200 to 350 atoms or so, and a charge's images are corrected for in a model of layered dielectrics. Each charge has the lowest form that a search found near that site with the charge kept at the defect. Where a level lies outside the stack's gap, one of its charges is only metastable, and may lie several eV over a form that gives its carrier to the bands. A layer's band edges are calculated apart, in the same functional on a k-mesh, and lined up by the potential at its inner atoms. They are the bulk material's, and lack a thin layer's confinement, though a monolayer's are those of the lone sheet. A crystal's have r²SCAN's shift from spin–orbit coupling, which nothing else has, and a glass's lie in the tails of its bands. Against 10 measured levels of dangling bonds at Si and SiC under SiO₂, HSE06 was 0.58 eV off on average (28% of the gap). That failed our check, as it did no better between like cases than predicting no change. On Si its +1/0 levels were on average 0.31 eV too low (28%), and its 0/−1 levels 0.13 eV too high (12%). On SiC those of a C adatom over a second-layer C, which may not be the measured centre, were 2.01 eV too high (62%). Against 46 measured levels of main-group defects in bulk crystals, placed in the middle of such stacks' channels, HSE06 gave a value for 43, and was 0.13 eV off on average (7% of the gap). That missed our marks, but beat predicting no change between like cases. Against 24 measured levels of transition metals placed likewise, HSE06 was 0.18 eV off on average (13% of the gap). That passed our check. Against 9 measured levels in insulators, which are less surely assigned, HSE06 gave a value for 7, and was 0.54 eV off on average (8% of the insulator's calculated gap), mostly too low. That missed our marks, but beat predicting no change between like cases. Against 36 measured valence offsets at insulators, HSE06 was 0.73 eV off on average (36% of their size), mostly too low. That missed our marks, but beat predicting no change between like cases. HSE06's isotropic hyperfine couplings were a median of 22% from 9 measured ones. That missed our marks, but beat predicting no change between like cases."], "members": [{"member": "a dangling bond on O, backed by one Si, 5.8 Å into the amorphous SiO₂ from interface 1, strained Si₀.₇₅Ge₀.₂₅(110) under SiO₂ (at H129)", "HSE06": 2.51, "HISS": 2.79, "r²SCAN": 2.16}, {"member": "a dangling bond on Si, backed by three O, 4.3 Å into the amorphous SiO₂ from interface 2, strained Si₀.₇₅Ge₀.₂₅(110) under SiO₂ (at H127)", "note": "In r²SCAN the search found a lower electronic state for charge −1, whose energy is given without a relaxation of its own.", "HSE06": 3.71, "HISS": 4.16, "r²SCAN": 3.27}, {"member": "a dangling bond on Si, backed by three Si (a centre of the Pb family), 0.8 Å into the Si₀.₇₅Ge₀.₂₅ from interface 2, strained Si₀.₇₅Ge₀.₂₅(110) under SiO₂ (at H124)", "HSE06": 1.94, "HISS": 2.33, "r²SCAN": 1.66}, {"member": "a dangling bond on Si, backed by three Si (a centre of the Pb family), 1.0 Å into the Si₀.₇₅Ge₀.₂₅ from interface 1, strained Si₀.₇₅Ge₀.₂₅(110) under SiO₂ (at H121)", "HSE06": 1.81, "HISS": 2.19, "r²SCAN": 1.51}, {"member": "a dangling bond on Si, backed by two O and one Si, 1.4 Å into the amorphous SiO₂ from interface 1, strained Si₀.₇₅Ge₀.₂₅(110) under SiO₂ (at H123)", "HSE06": 2.76, "HISS": 3.21, "r²SCAN": 2.45}, {"member": "a dangling bond on Si, backed by two Si and one Ge, 0.9 Å into the Si₀.₇₅Ge₀.₂₅ from interface 2, strained Si₀.₇₅Ge₀.₂₅(110) under SiO₂ (at H125)", "HSE06": 1.94, "HISS": 2.34, "r²SCAN": 1.68}], "agreement": {"margin": 0.05, "all methods": {"on_each_member's_sign": {"agree": 6, "disagree": 0}, "on_each_pair's_order": {"agree": 14, "disagree": 0, "too_close_to_tell": 1}}, "HISS against HSE06": {"on_each_member's_sign": {"agree": 6, "disagree": 0}, "on_each_pair's_order": {"agree": 14, "disagree": 0, "too_close_to_tell": 1}, "mean_difference": 0.392, "mean_absolute_difference_as_percent_of_the_mean_size": 16.0, "mean_absolute_difference_in_changes_between_members_as_percent_of_their_mean_size": 8.5}, "r²SCAN against HSE06": {"on_each_member's_sign": {"agree": 6, "disagree": 0}, "on_each_pair's_order": {"agree": 14, "disagree": 0, "too_close_to_tell": 1}, "mean_difference": -0.323, "mean_absolute_difference_as_percent_of_the_mean_size": 13.2, "mean_absolute_difference_in_changes_between_members_as_percent_of_their_mean_size": 8.9}}}, {"quantity": "the level +1/0, in eV over the valence edge of Si₀.₇₅Ge₀.₂₅", "methods_and_checks": ["Plane-wave PAW DFT, with waves that fade out about a cutoff of 510 eV and end at 561, the one k-point (¼, ¼, ¼) and 0.01 eV of Gaussian smearing. The meta-GGA r²SCAN and the screened hybrid HSE06 each relaxed all the atoms, at a fixed lattice. Each cell is a periodic stack of 200 to 350 atoms or so, and a charge's images are corrected for in a model of layered dielectrics. Each charge has the lowest form that a search found near that site with the charge kept at the defect. Where a level lies outside the stack's gap, one of its charges is only metastable, and may lie several eV over a form that gives its carrier to the bands. A layer's band edges are calculated apart, in the same functional on a k-mesh, and lined up by the potential at its inner atoms. They are the bulk material's, and lack a thin layer's confinement, though a monolayer's are those of the lone sheet. A crystal's have r²SCAN's shift from spin–orbit coupling, which nothing else has, and a glass's lie in the tails of its bands. Against 10 measured levels of dangling bonds at Si and SiC under SiO₂, HSE06 was 0.58 eV off on average (28% of the gap). That failed our check, as it did no better between like cases than predicting no change. On Si its +1/0 levels were on average 0.31 eV too low (28%), and its 0/−1 levels 0.13 eV too high (12%). On SiC those of a C adatom over a second-layer C, which may not be the measured centre, were 2.01 eV too high (62%). Against 46 measured levels of main-group defects in bulk crystals, placed in the middle of such stacks' channels, HSE06 gave a value for 43, and was 0.13 eV off on average (7% of the gap). That missed our marks, but beat predicting no change between like cases. Against 24 measured levels of transition metals placed likewise, HSE06 was 0.18 eV off on average (13% of the gap). That passed our check. Against 9 measured levels in insulators, which are less surely assigned, HSE06 gave a value for 7, and was 0.54 eV off on average (8% of the insulator's calculated gap), mostly too low. That missed our marks, but beat predicting no change between like cases. Against 36 measured valence offsets at insulators, HSE06 was 0.73 eV off on average (36% of their size), mostly too low. That missed our marks, but beat predicting no change between like cases. HSE06's isotropic hyperfine couplings were a median of 22% from 9 measured ones. That missed our marks, but beat predicting no change between like cases."], "members": [{"member": "a dangling bond on Si, backed by three O, 4.3 Å into the amorphous SiO₂ from interface 2, strained Si₀.₇₅Ge₀.₂₅(110) under SiO₂ (at H127)", "note": "In r²SCAN the search found a lower electronic state for charge −1, whose energy is given without a relaxation of its own."}, {"member": "a dangling bond on Si, backed by three Si (a centre of the Pb family), 0.8 Å into the Si₀.₇₅Ge₀.₂₅ from interface 2, strained Si₀.₇₅Ge₀.₂₅(110) under SiO₂ (at H124)", "HSE06": -0.04, "HISS": 0.02, "TASK": -0.26, "r²SCAN": -0.23}, {"member": "a dangling bond on Si, backed by three Si (a centre of the Pb family), 1.0 Å into the Si₀.₇₅Ge₀.₂₅ from interface 1, strained Si₀.₇₅Ge₀.₂₅(110) under SiO₂ (at H121)", "HSE06": -0.16, "HISS": -0.1, "TASK": -0.45, "r²SCAN": -0.32}, {"member": "a dangling bond on Si, backed by two O and one Si, 1.4 Å into the amorphous SiO₂ from interface 1, strained Si₀.₇₅Ge₀.₂₅(110) under SiO₂ (at H123)", "HSE06": 0.35, "HISS": 0.49, "TASK": -0.01, "r²SCAN": 0.05}, {"member": "a dangling bond on Si, backed by two Si and one Ge, 0.9 Å into the Si₀.₇₅Ge₀.₂₅ from interface 2, strained Si₀.₇₅Ge₀.₂₅(110) under SiO₂ (at H125)", "HSE06": -0.03, "HISS": 0.03, "TASK": -0.25, "r²SCAN": -0.22}]}, {"quantity": "the formation energy of charge +1, in eV, from the site with its H, with atoms exchanged with their elements and the Fermi level at the valence edge of Si₀.₇₅Ge₀.₂₅", "methods_and_checks": ["Plane-wave PAW DFT, with waves that fade out about a cutoff of 510 eV and end at 561, the one k-point (¼, ¼, ¼) and 0.01 eV of Gaussian smearing. The meta-GGA r²SCAN and the screened hybrid HSE06 each relaxed all the atoms, at a fixed lattice. Each cell is a periodic stack of 200 to 350 atoms or so, and a charge's images are corrected for in a model of layered dielectrics. Each charge has the lowest form that a search found near that site with the charge kept at the defect. Where a level lies outside the stack's gap, one of its charges is only metastable, and may lie several eV over a form that gives its carrier to the bands. A layer's band edges are calculated apart, in the same functional on a k-mesh, and lined up by the potential at its inner atoms. They are the bulk material's, and lack a thin layer's confinement, though a monolayer's are those of the lone sheet. A crystal's have r²SCAN's shift from spin–orbit coupling, which nothing else has, and a glass's lie in the tails of its bands. Against 10 measured levels of dangling bonds at Si and SiC under SiO₂, HSE06 was 0.58 eV off on average (28% of the gap). That failed our check, as it did no better between like cases than predicting no change. On Si its +1/0 levels were on average 0.31 eV too low (28%), and its 0/−1 levels 0.13 eV too high (12%). On SiC those of a C adatom over a second-layer C, which may not be the measured centre, were 2.01 eV too high (62%). Against 46 measured levels of main-group defects in bulk crystals, placed in the middle of such stacks' channels, HSE06 gave a value for 43, and was 0.13 eV off on average (7% of the gap). That missed our marks, but beat predicting no change between like cases. Against 24 measured levels of transition metals placed likewise, HSE06 was 0.18 eV off on average (13% of the gap). That passed our check. Against 9 measured levels in insulators, which are less surely assigned, HSE06 gave a value for 7, and was 0.54 eV off on average (8% of the insulator's calculated gap), mostly too low. That missed our marks, but beat predicting no change between like cases. Against 36 measured valence offsets at insulators, HSE06 was 0.73 eV off on average (36% of their size), mostly too low. That missed our marks, but beat predicting no change between like cases. HSE06's isotropic hyperfine couplings were a median of 22% from 9 measured ones. That missed our marks, but beat predicting no change between like cases."], "members": [{"member": "a dangling bond on Si, backed by three O, 4.3 Å into the amorphous SiO₂ from interface 2, strained Si₀.₇₅Ge₀.₂₅(110) under SiO₂ (at H127)", "note": "In r²SCAN the search found a lower electronic state for charge −1, whose energy is given without a relaxation of its own.", "HSE06": 1.41, "HISS": 1.27, "r²SCAN": 1.63}, {"member": "a dangling bond on Si, backed by three Si (a centre of the Pb family), 0.8 Å into the Si₀.₇₅Ge₀.₂₅ from interface 2, strained Si₀.₇₅Ge₀.₂₅(110) under SiO₂ (at H124)", "HSE06": 1.13, "HISS": 1.14, "r²SCAN": 1.26}, {"member": "a dangling bond on Si, backed by three Si (a centre of the Pb family), 1.0 Å into the Si₀.₇₅Ge₀.₂₅ from interface 1, strained Si₀.₇₅Ge₀.₂₅(110) under SiO₂ (at H121)", "HSE06": 1.32, "HISS": 1.33, "r²SCAN": 1.43}, {"member": "a dangling bond on Si, backed by two O and one Si, 1.4 Å into the amorphous SiO₂ from interface 1, strained Si₀.₇₅Ge₀.₂₅(110) under SiO₂ (at H123)", "HSE06": 1.18, "HISS": 1.13, "r²SCAN": 1.44}, {"member": "a dangling bond on Si, backed by two Si and one Ge, 0.9 Å into the Si₀.₇₅Ge₀.₂₅ from interface 2, strained Si₀.₇₅Ge₀.₂₅(110) under SiO₂ (at H125)", "HSE06": 1.08, "HISS": 1.1, "r²SCAN": 1.22}], "agreement": {"margin": 0.05, "all methods": {"on_each_member's_sign": {"agree": 5, "disagree": 0}, "on_each_pair's_order": {"agree": 5, "disagree": 1, "too_close_to_tell": 4}}, "HISS against HSE06": {"on_each_member's_sign": {"agree": 5, "disagree": 0}, "on_each_pair's_order": {"agree": 6, "disagree": 1, "too_close_to_tell": 3}, "mean_difference": -0.03, "mean_absolute_difference_as_percent_of_the_mean_size": 3.8, "mean_absolute_difference_in_changes_between_members_as_percent_of_their_mean_size": 44.7}, "r²SCAN against HSE06": {"on_each_member's_sign": {"agree": 5, "disagree": 0}, "on_each_pair's_order": {"agree": 7, "disagree": 0, "too_close_to_tell": 3}, "mean_difference": 0.172, "mean_absolute_difference_as_percent_of_the_mean_size": 14.1, "mean_absolute_difference_in_changes_between_members_as_percent_of_their_mean_size": 45.9}}}]}